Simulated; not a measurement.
{"formula": "Nb5Sb4", "space_group": "I4/m", "property": "optical response and colour of a metal", "method": {"name": "r²SCAN", "program": "dft", "known_error": "In our tests on 21 metals, its reflectance near 633 nm missed the measured one by 4 percentage points in the median, but by 19 to 28 in copper, TiN and AuAl₂, and in an earlier test by 38 in VN."}, "notes": ["The spectrum is that of independent particles, without local fields or spin–orbit coupling. The free electrons' damping isn't calculated, but taken as 0.1 eV. The transitions between bands are smeared by 0.1 eV, and their lifetimes, which would smooth peaks and dips, are left out.", "A reflectance is a flat surface's at normal incidence, and the colour is that of its mirror reflection in daylight. They and ε are means over polarisations. The film is free-standing and has that mean ε, and the sunlight is AM1.5G. The sphere is far smaller than the wavelength, and a value for a range is a mean over photon energy.", "The lowest plasmon is taken as the first energy at which ε₁ rises through zero with an ε₂ under 2, or under 5 if that zero is sharp. The strongest peak of energy loss can lie far higher. Over 8 eV ε₁ often grazes zero, so the plasmon can be many eV wide, and another zero could have counted. Its energy hasn't been tested against measurement."], "caution": "The crystal's structure or ground state is in some doubt; see the notes after the results.", "values": {"unscreened_plasma_energy_of_free_electrons_eV": 2.72, "least_unscreened_plasma_energy_over_polarisations_eV": 2.59, "polarisation_of_plasmon_and_onset": "along c", "lowest_plasmon_eV": 18.82, "interband_onset_eV": null, "reflectance_percent": {"450 nm": 46, "550 nm": 48, "633 nm": 50, "650 nm": 50}, "permittivity_at_633_nm": {"ε1": 3.9, "ε2": 19}, "interband_ε2": {"0.5 eV": 50, "0.75 eV": 39, "1 eV": 36, "1.25 eV": 30, "1.5 eV": 25, "2 eV": 18, "3 eV": 17, "5 eV": 12}, "colour_CIELAB": {"L*": 75, "a*": 0, "b*": 2, "C*": 2}, "sunlight_absorbed_by_an_opaque_piece_percent": 47, "daylight_through_a_10_nm_film_percent": 25, "width_of_hyperbolic_range_eV": 0.0, "absorption_of_a_small_sphere_in_water_um2_per_um3": {"400 to 700 nm": 13, "700 to 1350 nm": 4.9}, "mean_interband_ε2_from_800_to_2500_nm": 35}, "structure": {"cell": {"a": 10.386, "c": 3.581}, "sites": [["Nb", "2a", 0, 0, 0], ["Nb", "8h", 0.3113, 0.3733, 0], ["Sb", "8h", 0.0543, 0.2913, 0]], "relaxed_in": "r²SCAN", "starting_structure": "a measured one from the Crystallography Open Database"}, "ground_state": {"method": "r²SCAN", "program": "dft", "energy_above_hull_meV_per_atom": 0, "magnetic_order": "none"}, "notes_on_the_results": {"notes": ["The free electrons' plasma energy is 2.72 eV (2.6 across c and 3.0 along c). The plasmon is given for light polarised along c, where the crystal conducts best. That polarisation's ε₁ first rises through zero at 0.39 eV, but with an ε₂ of 53 that is too damped to count as a plasmon. The lowest zero that is sharp, or has little loss, is the plasmon at 18.82 eV.", "For light polarised along c, the ε₂ of the transitions between bands is already over 1 at 0.3 eV, the lowest energy that is looked at, so no onset is given. A clear window, in which it stays under 1 just above the plasmon, is looked for only where the plasmon lies under 5 eV.", "At 633 nm, depending on the polarisation, it reflects 49% across c and 52% along c, a contrast of 3 points.", "The absorption of a small sphere of it in water has no strong, clear peak between 0.5 and 5 eV, but rises to 42 μm² per μm³ by 5 eV. The sphere's plasmon needs ε₁ near −3.5 and a small ε₂.", "From 4.43 eV to 5.02 eV, ε₁ is negative for one polarisation and positive for another, and that is the widest of several such stretches. But to count as hyperbolic it has to be larger in size than ε₂ in both, and no such range is 0.05 eV wide. Within that stretch it comes nearest at 4.60 eV, where ε is 1.0 + 12i across c and −1.1 + 13i along c.", "The remaining notes are on the crystal's structure and ground state.", "Learned potentials relaxed some other structures of this formula and put them higher, and DFT didn't calculate them, so one may still be lower."]}, "run_times": {"this_property": ["r²SCAN single point with independent-particle optics (9 atoms, 324 k-points, 81 empty bands): 28 min on 4 vCPUs (AMD EPYC)."]}}